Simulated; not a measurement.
{"step": "CH3CH* → CH3* + CH*", "face": "ScSi(010)", "about": "Part of a network of reactions for the thermal atomic layer deposition of ScSi on itself. The slab was cut from the crystal at rev-vdW-DF2's lattice (a = 3.975, b = 9.870, c = 3.658 Å), and is 7.6 Å thick, with its lowest 50% of atoms held and Sc and Si outermost. In rev-vdW-DF2 it had the lowest surface energy of 26 endings of 9 low-index faces that aren't polar, each in its smallest cell, at chemical potentials midway between those of the film's equilibria with its two neighbouring solids. In rev-vdW-DF2's tests of this slab with Cl, CO and an adatom, a finer k-mesh than the energies' moved an energy of adsorption by up to 0.01 eV (0.6%), a wider cell (where the site was the same) by 0.007 eV (0.3%), and more held layers by 0.02 eV (1.1%), where the percentages are of those energies' mean size. Its low work function can bring the program's warning of density in the vacuum, but 7.5 Å more vacuum moved the energies of HN(CH₃)₂, CH₃ and Br by at most 0.001 eV (0.1% of their binding).", "method": "Plane-wave PAW DFT in our DFT code. rev-vdW-DF2 made the structures and vibrations, from starts that learned potentials proposed, and r²SCAN+rVV10, optB88-vdW and RPBE are single points on those structures. optB88-vdW is close kin to rev-vdW-DF2, so their agreement shows little, and RPBE has no dispersion, so it binds large fragments too weakly. A star marks what is adsorbed. Each fragment is alone in its cell on a clean face, where a film that grows is crowded and rough. Energies are electronic, with no zero-point energy unless they say so. The slab is Sc32Si32, with its lowest 32 atoms held, in a cell of 1.16 nm² by 25 Å, with a dipole correction. Its k-mesh is 2×2 shifted for structures and 3×3 for energies, which are extrapolated from a Gaussian smearing of 0.2 eV. Each energy had a search for lower electronic states. rev-vdW-DF2's also tested for a magnet, and the other methods have spin only where it found one. Wavenumbers are with the slab held still, so by the reduced mass the stretch of a bond to one of its atoms is too low, by up to about half where that atom is much the lighter. Reactants and products are each at their lowest found, and apart, from runs that aren't among those timed here. Atoms count as bonded within 1.22 times the sum of their covalent radii plus 0.1 Å, and hollows of different stacking aren't told apart.", "search": "The learned potential PET-MAD began 18 scans and 40 guesses with the bonds half made, and refined the lowest, which it also tried at 24 other places. Another learned potential climbed from 32 copies of the lowest tops. DFT tried 3 of the lowest paths, and a lower one may exist. Moves between sites and conformers are taken to be faster than the step. One calculator jumped between all these structures, which is the likely cause of any warning on its trajectory's energy.", "known_errors": ["Against 15 barriers of small molecules on Ru, Rh, Ir and NiAl, derived from measurements (three are those of functionals that match molecular beams, one of them RPBE), the mean absolute error was 0.41 eV (46% of the mean size) in rev-vdW-DF2, 0.50 (55%) in r²SCAN+rVV10, 0.35 (39%) in optB88-vdW and 0.16 (18%) in RPBE. On average rev-vdW-DF2 put the 7 from the gas 0.56 eV (77%) too low, the 5 splittings on the surface 0.29 eV (31%) too low and the 3 recombinations 0.28 eV (22%) too high. In rev-vdW-DF2, 29 differences between them of over 0.2 eV (0.87 on average) were 58% off, and 86% had the right sign. So rev-vdW-DF2 missed our pass mark (0.2 eV and 25%, with differences under 50% off and 85% right in sign). RPBE met it. Trends between faces are barely tested. No measured case had a halogen, a precursor or a large ligand, or was on Mo or a silicide.", "A random 162 steps were searched again on PET-MAD alone, about three times as hard and from another seed. In rev-vdW-DF2 its top was over 0.1 eV lower (about 14% of a typical barrier) in 24, and that much higher in 11. Only 10 of the lower ones were converged saddles that lead to the products, and those were at most 0.5 eV lower.", "As a test of the program alone, VASP made r²SCAN+rVV10 single points on the same structures for 1099 steps of smaller fragments without spin. Its barriers differed from our DFT code's by a mean 0.004 eV (0.6% of their mean size), and by at most 0.03."], "outcome": "The top is a saddle that was converged on DFT's forces, with a negative curvature along its mode. DFT relaxations from its two sides gave the structures before and after it. Those could stop at 0.05 eV/Å, so either may be a shelf and no true minimum.", "top_above_the_reactants_eV": {"rev-vdW-DF2": 0.94, "r²SCAN+rVV10": 0.96, "optB88-vdW": 0.91, "RPBE": 0.98, "range": "0.07 eV, 7% of their mean size (0.05 eV without RPBE)"}, "reaction_energy_eV": {"rev-vdW-DF2": -0.44, "r²SCAN+rVV10": -0.56, "optB88-vdW": -0.51, "RPBE": -0.44, "range": "0.12 eV, 25% of their mean size (0.12 eV without RPBE)", "signs": "agree"}, "rates": {"about": "By transition-state theory, at kT/h over the highest in free energy of the top and the two sides, with no tunnelling, diffusion or count of equivalent paths. Where two fragments meet, a constant is per site, and is to be multiplied by both coverages. The adsorbate's atoms vibrate harmonically on a rigid slab, with imaginary modes and those under 50 cm⁻¹ raised to that, which understates the entropy of what is loosely bound.", "°C": [200, 300, 400], "forward": {"rev-vdW-DF2_zero_point_change_to_the_top_eV": -0.09, "rev-vdW-DF2_prefactor_over_the_top_at_300_°C_per_s": "4.7e+12", "log10_rate_constant_per_s": {"rev-vdW-DF2": [3.6, 5.2, 6.4], "r²SCAN+rVV10": [3.3, 5.0, 6.2], "optB88-vdW": [3.9, 5.5, 6.6], "RPBE": [3.1, 4.8, 6.1], "range": [0.8, 0.7, 0.5], "range_without_RPBE": [0.6, 0.5, 0.4]}}, "backward": {"rev-vdW-DF2_zero_point_change_to_the_top_eV": 0.02, "rev-vdW-DF2_prefactor_over_the_top_at_300_°C_per_s": "5.0e+12", "log10_rate_constant_per_s": {"rev-vdW-DF2": [-2.2, 0.4, 2.2], "r²SCAN+rVV10": [-3.8, -0.9, 1.1], "optB88-vdW": [-2.7, 0.0, 1.9], "RPBE": [-2.7, 0.0, 1.9], "range": [1.6, 1.3, 1.1], "range_without_RPBE": [1.6, 1.3, 1.1]}}}, "in_rev-vdW-DF2": {"apart": {"CH3CH*": "C to 2 Sc and 1 Si", "CH3*": "C to 2 Sc", "CH*": "C to 2 Sc and 1 Si"}, "along_the_path": {"before": {"eV_against_the_top_on_the_structures_mesh": -0.92, "parting_C1–C3_Å": 1.53, "bonded": "C to 2 Sc and 1 Si; H to 1 Sc"}, "top": {"eV_against_the_top_on_the_structures_mesh": 0.0, "parting_C1–C3_Å": 2.16, "bonded": "C to 2 Sc and 1 Si; C to 1 Sc"}, "after": {"eV_against_the_top_on_the_structures_mesh": -1.2, "parting_C1–C3_Å": 4.05, "bonded": "C to 2 Sc and 1 Si; C to 2 Sc"}}, "at_the_top": {"bonds_to_the_slab_Å": {"C1–Si(s)": [1.91], "C1–Sc(s)": [2.33, 2.33], "C3–Sc(s)": [2.26]}, "own_bonds_Å": {"C1–H2": 1.1, "C3–H4": 1.09, "C3–H5": 1.12, "C3–H6": 1.11}, "bader_charge_e": -1.61, "bader_charges_e": {"C1": -1.28, "H2": -0.02, "C3": -0.28, "H4": 0.02, "H5": -0.04, "H6": -0.02}, "work_function_eV": {"clean": 2.93, "with_it": 3.06}, "d_band_centre_of_the_bonded_atoms_when_clean_eV": 1.38, "largest_move_of_a_slab_atom_Å": 0.22, "wavenumbers_cm-1": "387i 104 132 170 277 313 453 532 585 683 959 1061 1356 1401 2801 2939 2943 3090", "structure_Å": "C1 0.00 0.00 1.17; H2 -0.63 0.38 1.99; C3 1.73 0.40 2.40; H4 1.16 0.06 3.27; H5 2.63 -0.26 2.30; H6 2.02 1.46 2.51; Si(s) -0.55 0.51 -0.59; Sc(s) 2.06 0.44 0.16; Sc(s) -0.26 -2.06 0.10"}}, "run_times": ["a search for a fragment's poses with the learned potential PET-MAD (70 atoms): 152 s on 16 vCPUs (AMD EPYC).", "a search for a step's saddles with the learned potential PET-MAD (70 atoms): 941 s on 16 vCPUs (Intel Xeon).", "rev-vdW-DF2 search for a saddle and its ends in our DFT code, with the learned potential PET-MAD choosing the steps (70 atoms): 2,064 s on 16 vCPUs (Intel Xeon).", "rev-vdW-DF2 relaxation of a slab in our DFT code (64 atoms): 66 s on 16 vCPUs (Intel Xeon).", "rev-vdW-DF2 single point on a slab in our DFT code, with a search for lower electronic states, 3 runs (64 to 70 atoms): 26 to 302 s each on 16 vCPUs (AMD EPYC, Intel Xeon).", "r²SCAN+rVV10 single point on a slab in our DFT code, with a search for lower electronic states, 2 runs (64 to 70 atoms): 99 to 120 s each on 16 vCPUs (AMD EPYC).", "optB88-vdW single point on a slab in our DFT code, with a search for lower electronic states, 2 runs (64 to 70 atoms): 34 to 40 s each on 16 vCPUs (AMD EPYC).", "RPBE single point on a slab in our DFT code, with a search for lower electronic states, 2 runs (64 to 70 atoms): 48 to 73 s each on 16 vCPUs (AMD EPYC, Intel Xeon).", "searches for saddles and their ends with a learned potential, and not DFT (70 atoms): 19 s on one shared H100.", "rev-vdW-DF2 force constants of an adsorbate by finite differences in our DFT code (70 atoms): 1,197 s on 16 vCPUs (Intel Xeon)."]}